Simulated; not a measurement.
{"formula": "ScAgGe", "space_group": "P-62m", "property": "electric field gradients and quadrupole couplings", "method": {"name": "r²SCAN", "program": "dft", "known_error": "In our tests on 74 crystals, 83 quadrupole couplings of various elements lay typically 10% from the measured ones, and within 25% four times in five, though small ones can be far off."}, "notes": ["The gradients are for atoms at rest. Vzz is the tensor's principal value of largest size. A coupling is the size of eQVzz/h, for the isotope's tabulated quadrupole moment Q (Stone, IAEA, INDC(NDS)-0833, 2021). A site's number counts its element's sites in the structure's order."], "caution": "Some of these results are doubtful; see the notes after them.", "structure": {"cell": {"a": 6.886, "c": 4.027}, "sites": [["Sc", "3f", 0.4162, 0, 0], ["Ag", "3g", 0.746, 0, 0.5], ["Ge", "1a", 0, 0, 0], ["Ge", "2d", "1/3", "2/3", 0.5]], "relaxed_in": "r²SCAN", "starting_structure": "a calculated one from the Materials Project"}, "values": {"sites": {"Sc": {"Vzz_1e21_V_per_m2": 0.95, "asymmetry": 0.6, "Vzz_axis": "at right angles to c (towards a neighbouring Ge)", "isotope": "45Sc", "quadrupole_coupling_size_MHz": 5.04, "highest_NQR_line_MHz": 1.04}, "Ag": {"Vzz_1e21_V_per_m2": -1.69, "asymmetry": 0.09}, "Ge1": {"Vzz_1e21_V_per_m2": 3.39, "asymmetry": 0.0, "isotope": "73Ge", "quadrupole_coupling_size_MHz": 16.1, "highest_NQR_line_MHz": 2.68}, "Ge2": {"Vzz_1e21_V_per_m2": -5.52, "asymmetry": 0.0, "isotope": "73Ge", "quadrupole_coupling_size_MHz": 26.2, "highest_NQR_line_MHz": 4.36}}}, "ground_state": {"method": "r²SCAN", "program": "dft", "energy_above_hull_meV_per_atom": 0, "magnetic_order": "none"}, "notes_on_the_results": {"notes": ["At Ag, Ge1 and Ge2, a coarser mesh of k-points may change the gradient by up to a quarter, or by 0.04 × 10²¹ V/m² where it is small."]}, "run_times": {"this_property": ["r²SCAN single point with electric field gradients (9 atoms, 2,880 k-points): 26 s on 16 vCPUs (AMD EPYC).", "r²SCAN single point with electric field gradients (9 atoms, 1,600 k-points): 35 s on 4 vCPUs (AMD EPYC).", "Together these used 9.3 vCPU-minutes."]}}